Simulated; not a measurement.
{"material": "BaSnO₃/KTaO₃ on PrScO₃(001)", "family": "junctions of perovskite oxides", "design": {"substrate": "PrScO3", "face": "001", "first": "BaSnO3", "second": "KTaO3"}, "junction": "BaSnO₃/KTaO₃ on PrScO₃(001)", "structure": "perovskite", "substrate": "PrScO₃", "face": "(001)", "method": {"program": "dft", "version": "0.2.0 for most permittivities and relaxations of superlattices", "settings": "PAW at 520 eV. Each layer is relaxed in r²SCAN as a strained bulk crystal. Its band edges are those of a dielectric-dependent hybrid, which is PBE0 with its share of exact exchange set once to the inverse of the layer's electronic permittivity in r²SCAN. r²SCAN adds the shifts from a finer k-mesh and from spin–orbit coupling. The potentials at the atoms of an r²SCAN superlattice line up the two layers, whose middles are held while the interfaces relax, and the barriers are the mean of its two interfaces'."}, "check_against_measurements": {"summary": "The barrier for holes was compared with five measured junctions (Schafranek et al., 2011; Treske et al., 2015; Baniecki et al., 2017; Kim et al., 2019; Hoffmann et al., 2026), which are too few for a verdict. Two of the five are photoemission values that their authors think 0.3 and 0.4 eV too small, and two more junctions were left out since laboratories disagree. Its mean error was 0.58 eV in a value, more than the measured values' mean size of 0.34 eV, and 0.43 eV in a change between two junctions, which beats predicting no change (0.73 eV) only through one of the five. Two barriers calculated as 1.1 eV were measured as 0.16 and 0.30 eV, and one calculated as −0.54 eV as 0.15 eV. HSE06, which hadn't been chosen beforehand, did better on the same five, with 0.37 eV in a value and 0.16 eV in a change. The barrier for electrons did worse than predicting no change, with a mean error of 1.2 eV on six junctions, whose values were derived from valence offsets and gaps, or from tunnelling fits that their authors call underestimates (Kim et al., 2017 and 2019; Cho et al., 2021). Alloys and the gaps are unchecked.", "properties": {"barrier for holes": {"bar": "missed, with too few cases, an error in a change of 0.43 eV, against a bar of 0.35 and 0.73 for predicting no change, and an error in a value of 0.58 eV, against a bar of 0.17", "least_change_taken_as_resolved": "0.75 eV"}}, "failed": {"barrier for electrons": "an error in a change of 0.83 eV, against a bar of 0.13 and 0.27 for predicting no change"}}, "warnings": "An alloy is one small ordered cell, the interfaces are undoped, and the atoms don't vibrate. Whether a layer could be grown, or would relax its strain, separate or take another structure, is untested. Each bulk layer keeps a centre of inversion, so a ferroelectric is calculated unpolarised. The superlattice's free planes can polarise. In five junctions with a titanate, barring their moves in the plane changed the r²SCAN line-up by up to 0.05 eV. Relaxed in the DFT code's r²SCAN, eleven alloys' lattice constants lay from 0.1% below to 0.8% above the interpolated ones, so an alloy's strains can be out by that much. Two B cations in equal amounts are in rock-salt order, whose gap may be far from a random alloy's. The layers share an AO plane at one interface and a BO₂ plane at the other, and the barriers are the mean of the two. Those planes leave no charge even where the cations' valences differ, so any electron gas is left out.", "definitions": "The barrier for electrons is the second layer's conduction edge less the first's, and that for holes is the first's valence edge less the second's. Of the four methods, the last is the result, and the only one that the check against measurements speaks of. The substrate only sets the lattice in the plane. Strain is positive under tension, against a lattice that in an alloy is interpolated linearly between calculated ones.", "barriers_from_the_first_layer_into_the_second_eV": {"r²SCAN": {"electrons": 0.622, "holes": -0.089}, "HSE06": {"electrons": 0.755, "holes": -0.237}, "dielectric-dependent hybrid": {"electrons": 0.697, "holes": -0.429}, "that hybrid with spin–orbit coupling": {"electrons": 0.549, "holes": -0.426}}, "calculated_alignment": "staggered (type II)", "layers": [{"material": "BaSnO₃", "is_an_ordered_model_of_an_alloy": false, "strains_along_the_cell_vectors_in_the_plane_percent": [-2.29, -2.29], "principal_strains_in_the_plane_percent": [-2.29, -2.29], "strain_along_the_growth_percent": 1.67, "mean_bonds_A": {"Sn–O": 2.047}, "mean_B_O_B_angles_degrees": {"in the plane": 173.9, "across the plane": 180.0}, "electronic_permittivity_r2scan": 4.26, "share_of_exact_exchange": 0.235, "orbitals_of_the_edges_r2scan": {"valence": {"O 2p": 0.998}, "conduction": {"O 2s": 0.263, "O 2p": 0.033, "Sn 5s": 0.652, "Ba 5s": 0.007, "Ba 6s": 0.044}}, "gap_eV": {"r²SCAN": 2.011, "HSE06": 2.972, "dielectric-dependent hybrid": 3.548, "that hybrid with spin–orbit coupling": 3.555}, "structure_before_relaxing_A": {"symbols": ["O", "O", "O", "O", "O", "O", "O", "O", "O", "O", "O", "O", "Sn", "Sn", "Sn", "Sn", "Ba", "Ba", "Ba", "Ba"], "cell": [[5.708, 0.0, 0.0], [0.0, 5.708, 0.0], [0.0, 0.0, 8.377834]], "positions": [[1.2843, 1.5697, -0.209442], [4.1383, 1.2843, 0.209442], [1.5697, 4.4237, -0.209442], [4.4237, 4.1383, 0.209442], [0.285406, 0.0, 2.094458], [2.568594, 2.854, 2.094458], [1.5697, 1.2843, 4.398359], [4.4237, 1.5697, 3.979475], [1.2843, 4.1383, 4.398359], [4.1383, 4.4237, 3.979475], [-0.285406, 0.0, 6.283375], [3.139406, 2.854, 6.283375], [0.0, 0.0, 0.0], [2.854, 2.854, 0.0], [0.0, 0.0, 4.188917], [2.854, 2.854, 4.188917], [2.854, 0.0, 2.094458], [0.0, 2.854, 2.094458], [2.854, 0.0, 6.283375], [0.0, 2.854, 6.283375]]}, "structure_after_relaxing_A": {"symbols": ["O", "O", "O", "O", "O", "O", "O", "O", "O", "O", "O", "O", "Sn", "Sn", "Sn", "Sn", "Ba", "Ba", "Ba", "Ba"], "cell": [[5.708, 0.0, 0.0], [0.0, 5.708, 0.0], [0.0, -0.000466, 8.400093]], "positions": [[1.350607, 1.502958, 8.399229], [4.204607, 1.350576, 0.000864], [1.503393, 4.356958, 8.399229], [4.357393, 4.204576, 0.000864], [0.000849, -0.000116, 2.100023], [2.853151, 2.853884, 2.100023], [1.503393, 1.350343, 4.20091], [4.357393, 1.503191, 4.199183], [1.350607, 4.204343, 4.20091], [4.204607, 4.357191, 4.199183], [5.707151, -0.000349, 6.30007], [2.854849, 2.853651, 6.30007], [-0.0, 0.0, -0.0], [2.854, 2.854, -0.0], [-0.0, -0.000233, 4.200047], [2.854, 2.853767, 4.200047], [2.854062, -0.000116, 2.100023], [-6.2e-05, 2.853884, 2.100023], [2.853938, -0.000349, 6.30007], [6.2e-05, 2.853651, 6.30007]]}}, {"material": "KTaO₃", "is_an_ordered_model_of_an_alloy": false, "strains_along_the_cell_vectors_in_the_plane_percent": [1.15, 1.15], "principal_strains_in_the_plane_percent": [1.15, 1.15], "strain_along_the_growth_percent": -0.4, "mean_bonds_A": {"Ta–O": 2.008}, "mean_B_O_B_angles_degrees": {"in the plane": 180.0, "across the plane": 180.0}, "electronic_permittivity_r2scan": 4.95, "share_of_exact_exchange": 0.202, "orbitals_of_the_edges_r2scan": {"valence": {"O 2p": 1.0}, "conduction": {"Ta 5d": 1.0}}, "gap_eV": {"r²SCAN": 2.543, "HSE06": 3.49, "dielectric-dependent hybrid": 3.816, "that hybrid with spin–orbit coupling": 3.677}, "structure_before_relaxing_A": {"symbols": ["O", "O", "O", "O", "O", "O", "O", "O", "O", "O", "O", "O", "Ta", "Ta", "Ta", "Ta", "K", "K", "K", "K"], "cell": [[5.708, 0.0, 0.0], [0.0, 5.708, 0.0], [0.0, 0.0, 7.925352]], "positions": [[1.2843, 1.5697, -0.198144], [4.1383, 1.2843, 0.198144], [1.5697, 4.4237, -0.198144], [4.4237, 4.1383, 0.198144], [0.285385, 0.0, 1.981338], [2.568615, 2.854, 1.981338], [1.2843, 1.5697, 4.16082], [4.1383, 1.2843, 3.764532], [1.5697, 4.4237, 4.16082], [4.4237, 4.1383, 3.764532], [-0.285385, 0.0, 5.944014], [3.139385, 2.854, 5.944014], [0.0, 0.0, 0.0], [2.854, 2.854, 0.0], [0.0, 0.0, 3.962676], [2.854, 2.854, 3.962676], [2.854, 0.0, 1.981338], [0.0, 2.854, 1.981338], [2.854, 0.0, 5.944014], [0.0, 2.854, 5.944014]]}, "structure_after_relaxing_A": {"symbols": ["O", "O", "O", "O", "O", "O", "O", "O", "O", "O", "O", "O", "Ta", "Ta", "Ta", "Ta", "K", "K", "K", "K"], "cell": [[5.708, 0.0, 0.0], [0.0, 5.708, 0.0], [0.0, 0.0, 7.948226]], "positions": [[1.426995, 1.426994, 7.948016], [4.280995, 1.427006, 0.00021], [1.427005, 4.280994, 7.948016], [4.281005, 4.281006, 0.00021], [0.000312, 1.4e-05, 1.987057], [2.853688, 2.854014, 1.987057], [1.426995, 1.426994, 3.974323], [4.280995, 1.427006, 3.973903], [1.427005, 4.280994, 3.974323], [4.281005, 4.281006, 3.973903], [5.707688, -1.4e-05, 5.96117], [2.854312, 2.853986, 5.96117], [-0.0, -0.0, 0.0], [2.854, 2.854, 0.0], [-0.0, -0.0, 3.974113], [2.854, 2.854, 3.974113], [2.854032, -8.9e-05, 1.987057], [-3.2e-05, 2.853911, 1.987057], [2.853968, 8.9e-05, 5.96117], [3.2e-05, 2.854089, 5.96117]]}}], "superlattice": {"thicknesses_A": {"BaSnO₃": 23.1, "KTaO₃": 25.8}, "atoms_held": [1, 3, 6, 8, 11, 14, 17, 20, 23, 26, 29, 31, 34, 36, 39, 42, 45, 48, 51, 53, 56, 59, 63, 66, 70, 73, 76, 79, 82, 85, 89, 92, 95, 98, 102, 105, 108, 111, 115, 118], "structure_before_relaxing_A": {"symbols": ["O", "O", "O", "O", "O", "O", "O", "O", "O", "O", "O", "O", "O", "O", "O", "O", "O", "O", "O", "O", "O", "O", "O", "O", "O", "O", "O", "O", "O", "O", "O", "O", "O", "Sn", "Sn", "Sn", "Sn", "Sn", "Sn", "Sn", "Sn", "Sn", "Sn", "Sn", "Ba", "Ba", "Ba", "Ba", "Ba", "Ba", "Ba", "Ba", "Ba", "Ba", "Ba", "O", "O", "O", "O", "O", "O", "O", "O", "O", "O", "O", "O", "O", "O", "O", "O", "O", "O", "O", "O", "O", "O", "O", "O", "O", "O", "O", "O", "O", "O", "O", "O", "O", "O", "O", "O", "O", "O", "O", "Ta", "Ta", "Ta", "Ta", "Ta", "Ta", "Ta", "Ta", "Ta", "Ta", "Ta", "Ta", "Ta", "K", "K", "K", "K", "K", "K", "K", "K", "K", "K", "K", "K", "K"], "cell": [[5.708, 0.0, 0.0], [0.0, 5.708, 0.0], [0.0, -0.001282, 48.93199]], "positions": [[1.350607, 1.502142, 48.931126], [1.350607, 1.502958, 8.399229], [1.350607, 1.502492, 16.799322], [4.204607, 1.35011, 8.400957], [4.204607, 1.349644, 16.80105], [1.503393, 4.356142, 48.931126], [1.503393, 4.356958, 8.399229], [1.503393, 4.356492, 16.799322], [4.357393, 4.20411, 8.400957], [4.357393, 4.203644, 16.80105], [0.000849, 5.707884, 2.100023], [0.000849, 5.707418, 10.500116], [0.000849, 5.706952, 18.900209], [2.853151, 2.853884, 2.100023], [2.853151, 2.853418, 10.500116], [2.853151, 2.852952, 18.900209], [1.503393, 1.350343, 4.20091], [1.503393, 1.349877, 12.601003], [1.503393, 1.349411, 21.001096], [4.357393, 1.503191, 4.199183], [4.357393, 1.502725, 12.599276], [4.357393, 1.502259, 20.999369], [1.350607, 4.204343, 4.20091], [1.350607, 4.203877, 12.601003], [1.350607, 4.203411, 21.001096], [4.204607, 4.357191, 4.199183], [4.204607, 4.356725, 12.599276], [4.204607, 4.356259, 20.999369], [5.707151, 5.707651, 6.30007], [5.707151, 5.707185, 14.700163], [2.854849, 2.853651, 6.30007], [2.854849, 2.853185, 14.700163], [2.854849, 2.852719, 23.100256], [0.0, -0.0, -0.0], [0.0, 5.707534, 8.400093], [0.0, 5.707068, 16.800186], [2.854, 2.853534, 8.400093], [2.854, 2.853068, 16.800186], [0.0, 5.707767, 4.200047], [0.0, 5.707301, 12.60014], [0.0, 5.706835, 21.000233], [2.854, 2.853767, 4.200047], [2.854, 2.853301, 12.60014], [2.854, 2.852835, 21.000233], [2.854062, 5.707884, 2.100023], [2.854062, 5.707418, 10.500116], [2.854062, 5.706952, 18.900209], [5.707938, 2.853884, 2.100023], [5.707938, 2.853418, 10.500116], [5.707938, 2.852952, 18.900209], [2.853938, 5.707651, 6.30007], [2.853938, 5.707185, 14.700163], [6.2e-05, 2.853651, 6.30007], [6.2e-05, 2.853185, 14.700163], [6.2e-05, 2.852719, 23.100256], [1.426995, 1.425713, 25.087102], [1.426995, 1.425712, 33.035328], [1.426995, 1.425713, 40.983554], [4.280995, 1.425725, 25.087522], [4.280995, 1.425724, 33.035748], [4.280995, 1.425725, 40.983974], [4.280995, 1.427006, 0.00021], [1.427005, 4.279712, 25.087102], [1.427005, 4.279712, 33.035328], [1.427005, 4.279712, 40.983554], [4.281005, 4.279724, 25.087522], [4.281005, 4.279724, 33.035748], [4.281005, 4.279724, 40.983974], [4.281005, 4.281006, 0.00021], [0.000312, 5.706733, 27.074369], [0.000312, 5.706733, 35.022595], [0.000312, 5.706732, 42.970821], [2.853688, 2.852732, 27.074369], [2.853688, 2.852732, 35.022595], [2.853688, 2.852732, 42.970821], [1.426995, 1.425713, 29.061635], [1.426995, 1.425713, 37.009861], [1.426995, 1.425712, 44.958087], [4.280995, 1.425724, 29.061215], [4.280995, 1.425725, 37.009441], [4.280995, 1.425725, 44.957667], [1.427005, 4.279712, 29.061635], [1.427005, 4.279712, 37.009861], [1.427005, 4.279712, 44.958087], [4.281005, 4.279724, 29.061215], [4.281005, 4.279724, 37.009441], [4.281005, 4.279724, 44.957667], [5.707688, 5.706705, 23.100256], [5.707688, 5.706705, 31.048482], [5.707688, 5.706705, 38.996708], [5.707688, 5.706705, 46.944934], [2.854312, 2.852704, 31.048482], [2.854312, 2.852704, 38.996708], [2.854312, 2.852704, 46.944934], [0.0, 5.706719, 25.087312], [0.0, 5.706719, 33.035538], [0.0, 5.706718, 40.983764], [2.854, 2.852718, 25.087312], [2.854, 2.852718, 33.035538], [2.854, 2.852718, 40.983764], [2.854, 2.854, -0.0], [0.0, 5.706719, 29.061425], [0.0, 5.706719, 37.009651], [0.0, 5.706719, 44.957877], [2.854, 2.852718, 29.061425], [2.854, 2.852718, 37.009651], [2.854, 2.852718, 44.957877], [2.854032, 5.70663, 27.074369], [2.854032, 5.70663, 35.022595], [2.854032, 5.70663, 42.970821], [5.707968, 2.852629, 27.074369], [5.707968, 2.852629, 35.022595], [5.707968, 2.85263, 42.970821], [2.853968, 5.706808, 23.100256], [2.853968, 5.706808, 31.048482], [2.853968, 5.706808, 38.996708], [2.853968, -0.001192, 46.944934], [3.2e-05, 2.852807, 31.048482], [3.2e-05, 2.852808, 38.996708], [3.2e-05, 2.852807, 46.944934]]}, "structure_after_relaxing_A": {"symbols": ["O", "O", "O", "O", "O", "O", "O", "O", "O", "O", "O", "O", "O", "O", "O", "O", "O", "O", "O", "O", "O", "O", "O", "O", "O", "O", "O", "O", "O", "O", "O", "O", "O", "Sn", "Sn", "Sn", "Sn", "Sn", "Sn", "Sn", "Sn", "Sn", "Sn", "Sn", "Ba", "Ba", "Ba", "Ba", "Ba", "Ba", "Ba", "Ba", "Ba", "Ba", "Ba", "O", "O", "O", "O", "O", "O", "O", "O", "O", "O", "O", "O", "O", "O", "O", "O", "O", "O", "O", "O", "O", "O", "O", "O", "O", "O", "O", "O", "O", "O", "O", "O", "O", "O", "O", "O", "O", "O", "O", "Ta", "Ta", "Ta", "Ta", "Ta", "Ta", "Ta", "Ta", "Ta", "Ta", "Ta", "Ta", "Ta", "K", "K", "K", "K", "K", "K", "K", "K", "K", "K", "K", "K", "K"], "cell": [[5.708, 0.0, 0.0], [0.0, 5.708, 0.0], [0.0, -0.001282, 48.93199]], "positions": [[1.451901, 1.463282, 49.02881], [1.350607, 1.502958, 8.399229], [1.359717, 1.493349, 16.792117], [4.204607, 1.35011, 8.400957], [4.212054, 1.357256, 16.796212], [1.465285, 4.255167, 49.028833], [1.503393, 4.356958, 8.399229], [1.495777, 4.348961, 16.795377], [4.357393, 4.20411, 8.400957], [4.348241, 4.212833, 16.792864], [0.000685, 5.708272, 2.108823], [0.000849, 5.707418, 10.500116], [0.00017, 5.707103, 18.893151], [2.854438, 2.853844, 2.080143], [2.853151, 2.853418, 10.500116], [2.853594, 2.85311, 18.893151], [1.468323, 1.387419, 4.198388], [1.503393, 1.349877, 12.601003], [1.42643, 1.426469, 20.988231], [4.320695, 1.467723, 4.197939], [4.357393, 1.502725, 12.599276], [4.316046, 1.461235, 20.985935], [1.388248, 4.239936, 4.198219], [1.350607, 4.203877, 12.601003], [1.391647, 4.244828, 20.986191], [4.240354, 4.31997, 4.197754], [4.204607, 4.356725, 12.599276], [4.28139, 4.279513, 20.987919], [5.707525, 5.707648, 6.298824], [5.707151, 5.707185, 14.700163], [2.854683, 2.853765, 6.299477], [2.854849, 2.853185, 14.700163], [2.85398, 2.853031, 23.125374], [0.000517, -0.000429, 0.017259], [0.0, 5.707534, 8.400093], [-0.000111, 5.707132, 16.798393], [2.854, 2.853534, 8.400093], [2.853979, 2.853137, 16.798398], [0.000289, 5.707592, 4.204431], [0.0, 5.707301, 12.60014], [-0.000125, 5.707044, 20.986586], [2.854346, 2.853585, 4.200739], [2.854, 2.853301, 12.60014], [2.853834, 2.853054, 20.986586], [2.854368, 5.706891, 2.115907], [2.854062, 5.707418, 10.500116], [2.853912, 5.707074, 18.915275], [5.70851, 2.853079, 2.115918], [5.707938, 2.853418, 10.500116], [5.707865, 2.853066, 18.891258], [2.854107, 5.70754, 6.302727], [2.853938, 5.707185, 14.700163], [0.000257, 2.853548, 6.302747], [6.2e-05, 2.853185, 14.700163], [-0.000145, 2.852998, 22.983051], [1.414141, 1.438775, 25.079863], [1.426995, 1.425712, 33.035328], [1.428321, 1.426418, 40.983403], [4.2918, 1.436846, 25.080386], [4.280995, 1.425724, 33.035748], [4.279987, 1.426425, 40.983608], [4.243783, 1.451209, 0.096885], [1.416046, 4.26909, 25.080289], [1.427005, 4.279712, 33.035328], [1.428407, 4.278049, 40.983343], [4.29372, 4.26719, 25.079985], [4.281005, 4.279724, 33.035748], [4.279947, 4.277999, 40.983584], [4.257099, 4.243128, 0.096926], [3e-05, 5.706906, 27.072538], [0.000312, 5.706733, 35.022595], [0.000364, 5.705593, 42.969691], [2.853907, 2.852921, 27.072558], [2.853688, 2.852732, 35.022595], [2.854239, 2.851669, 42.972798], [1.427293, 1.425577, 29.058478], [1.426995, 1.425713, 37.009861], [1.433579, 1.428657, 44.957167], [4.28075, 1.425623, 29.058378], [4.280995, 1.425725, 37.009441], [4.275299, 1.42957, 44.95699], [1.427194, 4.280047, 29.05851], [1.427005, 4.279712, 37.009861], [1.430171, 4.274029, 44.95738], [4.280731, 4.280122, 29.058363], [4.281005, 4.279724, 37.009441], [4.278017, 4.273748, 44.957223], [5.70778, 5.706997, 23.125369], [5.70786, 5.70678, 31.045759], [5.707688, 5.706705, 38.996708], [5.708024, 5.706383, 46.913146], [2.85418, 2.852766, 31.045846], [2.854312, 2.852704, 38.996708], [2.854529, 2.850807, 46.96921], [-0.00019, 5.706949, 25.077979], [0.0, 5.706719, 33.035538], [0.000278, 5.706268, 40.994913], [2.853819, 2.852951, 25.077976], [2.854, 2.852718, 33.035538], [2.854317, 2.852301, 40.979841], [2.85457, 2.853277, -0.005578], [-4.7e-05, 5.706668, 29.061051], [0.0, 5.706719, 37.009651], [0.002986, 5.69282, 44.980542], [2.853972, 2.852669, 29.061044], [2.854, 2.852718, 37.009651], [2.856912, 2.839459, 44.94356], [2.853901, 5.706869, 27.077827], [2.854032, 5.70663, 35.022595], [2.854913, 5.703416, 42.972848], [5.707934, 2.852868, 27.095101], [5.707968, 2.852629, 35.022595], [5.708742, 2.84952, 42.972861], [2.853874, 5.707005, 22.991669], [2.854006, 5.706752, 31.050729], [2.853968, 5.706808, 38.996708], [2.855187, -0.005493, 46.948407], [1.2e-05, 2.852748, 31.051351], [3.2e-05, 2.852808, 38.996708], [0.000564, 2.849004, 46.948362]]}}, "run_times": ["r²SCAN relaxation of a strained layer in the DFT code, 4 runs (20 atoms): 16 to 35 s each on 16 vCPUs (AMD EPYC).", "r²SCAN bands and permittivity of a strained layer in the DFT code, 2 runs (20 atoms): 43 to 72 s each on 16 vCPUs (AMD EPYC).", "r²SCAN, HSE06, dielectric-dependent hybrid and spin–orbit levels of a strained layer in the DFT code, 2 runs (20 atoms): 104 to 294 s each on 16 vCPUs (AMD EPYC, Intel Xeon).", "r²SCAN relaxation of the superlattice (120 atoms): 227 s on 16 vCPUs (Intel Xeon)."]}